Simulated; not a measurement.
{"formula": "In2PaBr4Cl2", "space_group": "C2/m", "property": "magnetic ground state among collinear orders", "method": {"name": "r²SCAN+rVV10", "program": "dft", "known_error": "On compounds of Ce, Yb and the actinides in our tests, it told rightly whether a magnet has a net moment or is an antiferromagnet in 29 of 41, and gave moments to 30 of 43 that have no magnetic order. Its competing phases and elements may have used any of our builds. Put on one zero, their energies agreed within 0.13 meV per atom in nine of ten, but about one magnetic run in fifty ended in another state."}, "notes": ["The moments are spins alone, and a site's is that within a sphere whose radius is about 0.4 of its atom's shortest bond.", "The values with spin–orbit coupling rest on a further run, with no atom moved and the spins started along c. All the others leave it out.", "Few compounds of Pa have been made, so a missing competing phase is likelier than usual.", "A partly filled 5f shell has several states in r²SCAN, and a calculation can end in one that is up to 0.1 eV per atom above the lowest, with another gap and another ranking of the magnetic orders.", "The moments on protactinium are the spins alone, without the orbital moment, which opposes the spin and is usually as large or larger. The real moments on protactinium, and their order, may be quite different, or they may vanish.", "r²SCAN puts the filled 5f levels of protactinium too high and the empty ones too low, so the real gap may be much wider than r²SCAN's, as it was by 1.5 to 2 eV in our tests of three dioxides.", "With spin–orbit coupling a gap in r²SCAN+rVV10 is usually too narrow, so it needn't be nearer the real one than the gap without."], "caution": "Some of these results are doubtful; see the notes after them.", "values": {"magnetic_order": "ferromagnetic", "kind_of_order_is_decided_in_this_method": false, "net_moment_μB_per_formula_unit": 1.0, "magnetisation_T": 0.039, "site_moments_μB": {"Pa": 0.92}, "with_spin_orbit": {"sizes_of_spin_moments_μB": {"Pa": 0.85}, "net_spin_moment_μB_per_formula_unit": 0.94}, "without_it_on_the_same_k_points": {"sizes_of_spin_moments_μB": {"Pa": 0.92}, "net_spin_moment_μB_per_formula_unit": 1.0}, "list_of_orders": [{"order": "spins opposed in all of the Pa–Pa pairs at 6.28 Å and half at 7.34 Å", "energy_meV_per_magnetic_atom": -0.1}, {"order": "spins opposed in none of the Pa–Pa pairs at 6.28 Å and half at 7.34 Å", "energy_meV_per_magnetic_atom": 0.0}, {"order": "spins opposed in all of the Pa–Pa pairs at 6.28 Å and all at 7.34 Å", "energy_meV_per_magnetic_atom": 0.0}, {"order": "parallel spins", "energy_meV_per_magnetic_atom": 0}]}, "structure": {"cell": {"a": 12.544, "b": 7.614, "c": 6.279, "beta": 96.66}, "sites": [["In", "4i", 0.3161, 0, 0.744], ["Pa", "2a", 0, 0, 0], ["Br", "8j", 0.1148, 0.2591, 0.8031], ["Cl", "4i", 0.1503, 0, 0.3228]], "relaxed_in": "r²SCAN+rVV10", "starting_structure": "a calculated one from the Alexandria database"}, "ground_state": {"method": "r²SCAN+rVV10", "program": "dft", "energy_above_hull_meV_per_atom": 22}, "notes_on_the_results": {"notes": ["By their coarse meshes of k-points, the list's energies can be several meV off.", "The lowest orders that were compared lie within 1 meV per magnetic atom of each other, so in this method the crystal would order only below about 10 K, if at all, unless other pairs of spins couple more strongly.", "The crystal's relaxation moved far from the starting structure.", "The magnetic order is undecided, since the lowest states are too close to rank with confidence. One of them has opposed spins and no net moment, and the values are for another.", "No state is clearly lower than this one, of those found from 11 collinear starts. The list's distances and energies, per Pa, are from rougher runs with fewer k-points, on the structure relaxed from parallel spins. With the full k-points, and relaxed only where that promised a gain, the best other state lies 0.1 meV per Pa lower. That is so slight that parallel spins are shown by convention. The gap depends on the order: in r²SCAN+rVV10 and on the same k-points, another state, with opposed spins and no net moment, has a gap that is 0.07 eV wider. The list leaves out further states, from +0.1 up."]}}